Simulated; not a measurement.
{"material": "amorphous SiO₂/largely crystalline HfO₂ with an oxide layer of 50% B and 50% In", "family": "dipole layers between amorphous silica and largely crystalline hafnia", "design": {"dopant": "B", "codopant": "In", "share": 50}, "added_cations_1e14_per_cm2": {"B": 3.63, "In": 3.63}, "method": "Learned potentials made this structure. NEP89 quenched the two films, and PET-MAD relaxed them, and then, with every mass set to 25 u, melted the middle of the stack at 5000 K, held it at 3200 K for 4.5 ps, cooled it to 1400 K in 9 ps and then to 100 K, and relaxed it. r²SCAN at 500 eV (PAW, Γ point, dipole correction) then relaxed it for up to 12 steps, towards 0.12 eV/Å. Atoms tagged 0 stayed where the potentials put them, and those tagged 2 moved as one body. The undoped stacks' and crystalline oxides' values were calculated beforehand in the DFT code, with the same PAW files. A threshold shift is the vacuum step of a blank, which is the same stack with a layer of HfO₂, less this stack's.", "check_against_measurements": "This method missed its check: for six elements, differences between mean shifts were 0.32 V off, where 0.25 was allowed and predicting no change gives 0.44. That supports a large change's direction, and not its size. The other quantities are unchecked. No measured shift was compared for B. No measured shift was compared for In.", "limits": "There is no silicon channel, gate metal or fixed charge, and the layer was put at the interface by hand. The potentials have no explicit long-range electrostatics. PET-MAD's energies favour large dipoles more than r²SCAN's do, so it probably exaggerates differences between layers. The slab's free faces can set its gap. The melt's height is fixed by an assumed volume for each oxide, which the added thickness mostly repeats.", "note": "This is one small glass. Its step scatters from glass to glass by 0.6 to 1.2 V, depending on the layer, so only the mean of many is a prediction. A state's shares are as the DFT code divides it among the atoms, and another division would give other shares.", "zero_of_the_shifts": "The blank only adds HfO₂ to HfO₂, which should shift nothing, yet its vacuum step lies 0.26 ± 0.05 V from that of the stack with no layer, for an unknown cause. So the zero of these shifts is unsure by about that much, and those from the blank were mostly more negative than the measured ones. This layer's mean shift is negative from the blank and positive from the stack with no layer, so the calculation doesn't show which way it moves a threshold.", "threshold_shift_of_all_cells_V": {"mean": -0.071, "standard_error": 0.074, "cells": 126, "mean_from_the_stack_with_no_layer": 0.189}, "r2SCAN": {"vacuum_step_hafnia_less_silica_eV": 0.212, "slab_gap_eV": 2.967, "highest_filled_state_shares": {"O": 0.95, "Si": 0.0, "Hf": 0.05, "In": 0.0, "B": 0.0}, "lowest_empty_state_shares": {"O": 0.56, "Si": 0.06, "Hf": 0.05, "In": 0.33, "B": 0.01}, "threshold_shift_V": -1.901, "largest_force_left_eV_per_angstrom": 0.088, "dopants": {"B": {"effective_coordination_number": 2.98, "oxygen_bond_angstrom": 1.375, "share_of_its_oxygens_on_Si": 0.17, "share_of_its_oxygens_on_Hf": 0.5}, "In": {"effective_coordination_number": 4.61, "oxygen_bond_angstrom": 2.141, "share_of_its_oxygens_on_Si": 0.21, "share_of_its_oxygens_on_Hf": 0.63}}, "Si_O_Si_bridges": 46, "oxygens_on_one_Si": 4, "O_O_bonds": 0}, "structure_from_the_learned_potentials": {"cell_angstrom": [10.5, 10.5, 29.0], "elements": "O O O O O O O O O Si O O Si Si O Si Si Si O O O O O O O Si O O O O O Si O O O O O O O O O O Si Si Si O Si O O O Si O O O Si Si O O Si Si Si O Si O Si Si O O Si O Si Si O Hf O O O O O O O Hf Hf O O O Hf Hf O Hf O O O Hf Hf O Hf O O O Hf O O O O O O Hf O O O O Hf O O Hf O Hf Hf O O O O Hf O Hf O O O O O Hf O Hf Hf O Hf Hf O Hf O Hf O O O O In O In O O O O B O B O O O In In B B O", "tags": "10010001001010111010110111011000110111100011001000000010111011111011000022212112122111212112221111111212121121222111112212211211122222122122212211111111111111111111", "positions_angstrom": [[2.919, 2.211, 10.446], [7.977, 2.748, 6.98], [0.426, 9.484, 7.562], [1.505, 1.675, 12.555], [2.584, 2.646, 5.852], [4.185, 0.449, 6.313], [9.515, 9.741, 5.375], [1.523, 5.453, 9.965], [2.039, 4.202, 7.878], [7.746, 1.691, 8.175], [9.723, 0.47, 12.021], [6.371, 1.012, 7.718], [2.291, 0.972, 9.568], [0.568, 9.525, 5.936], [6.888, 5.944, 15.302], [5.331, 5.115, 9.804], [0.839, 4.668, 11.222], [9.56, 9.828, 8.35], [5.348, 0.634, 10.218], [1.297, 8.131, 5.438], [8.507, 6.157, 10.271], [3.074, 10.08, 9.769], [8.597, 4.931, 5.738], [9.071, 8.148, 12.035], [7.554, 2.013, 9.764], [2.681, 2.634, 12.003], [0.085, 3.268, 6.35], [8.033, 5.752, 12.858], [5.66, 4.599, 13.24], [8.351, 9.051, 7.594], [9.152, 0.88, 8.18], [5.559, 10.349, 6.971], [4.041, 2.641, 12.857], [10.451, 5.787, 11.954], [2.138, 6.81, 7.614], [0.774, 0.893, 10.095], [9.582, 9.338, 9.874], [6.511, 2.119, 12.116], [2.176, 4.222, 12.129], [9.245, 4.48, 8.322], [2.243, 1.184, 8.004], [7.773, 6.522, 7.689], [8.995, 6.512, 11.798], [5.169, 7.452, 11.832], [9.147, 3.828, 6.814], [1.614, 5.299, 5.555], [5.408, 3.28, 12.246], [8.038, 7.598, 5.353], [1.598, 0.23, 5.602], [6.657, 4.666, 8.949], [1.607, 3.85, 6.36], [4.051, 5.562, 8.872], [10.165, 6.702, 6.718], [6.602, 9.758, 5.832], [6.747, 1.111, 10.851], [1.216, 6.734, 6.279], [0.026, 3.21, 11.109], [5.722, 6.291, 10.84], [4.656, 9.754, 9.704], [2.69, 1.112, 6.435], [7.152, 5.025, 13.994], [3.836, 7.026, 12.659], [8.992, 9.633, 11.344], [4.884, 8.643, 10.81], [0.275, 1.586, 11.472], [8.066, 5.465, 8.87], [5.008, 3.858, 10.788], [7.472, 10.218, 11.283], [8.619, 6.443, 6.316], [5.19, 9.317, 8.203], [2.451, 5.576, 8.626], [8.099, 9.102, 5.982], [5.571, 3.931, 21.83], [4.101, 7.431, 23.217], [2.806, 2.184, 23.592], [6.931, 7.423, 17.691], [5.248, 9.181, 23.643], [9.454, 5.389, 19.635], [6.817, 10.462, 17.88], [8.1, 3.932, 21.64], [7.206, 2.08, 19.941], [6.688, 5.681, 22.121], [1.437, 2.184, 22.118], [1.425, 2.201, 19.965], [9.634, 3.277, 15.427], [3.968, 9.397, 19.512], [1.438, 9.183, 22.115], [2.835, 7.511, 19.551], [10.499, 2.181, 23.644], [2.649, 0.548, 19.457], [2.601, 4.336, 15.161], [2.806, 9.186, 23.59], [2.804, 5.687, 23.591], [4.101, 0.431, 23.22], [7.848, 3.956, 19.417], [6.906, 5.741, 20.017], [0.646, 4.115, 19.398], [4.951, 9.421, 13.926], [1.411, 4.309, 17.598], [6.856, 4.352, 17.736], [3.608, 8.632, 15.175], [2.851, 7.433, 21.633], [9.655, 0.303, 18.059], [5.246, 5.68, 23.643], [1.498, 9.134, 19.913], [8.055, 5.684, 23.597], [9.53, 3.053, 18.662], [3.404, 2.802, 16.685], [0.321, 3.934, 21.831], [6.842, 9.093, 20.002], [0.322, 7.433, 21.83], [10.499, 9.183, 23.643], [9.352, 7.432, 23.223], [4.009, 4.66, 17.346], [1.822, 10.303, 17.668], [5.695, 5.8, 17.168], [1.719, 5.78, 20.017], [0.19, 8.947, 18.134], [4.1, 3.93, 23.221], [8.101, 0.433, 21.638], [1.796, 7.402, 17.832], [8.057, 2.184, 23.598], [8.102, 7.432, 21.639], [2.377, 5.802, 16.636], [4.528, 7.007, 18.528], [6.688, 2.183, 22.123], [3.68, 1.746, 18.343], [4.82, 1.963, 15.73], [4.752, 9.332, 16.609], [2.851, 0.433, 21.634], [5.573, 0.433, 21.831], [9.354, 0.431, 23.221], [0.322, 0.433, 21.827], [1.436, 5.684, 22.117], [5.548, 8.887, 18.418], [5.248, 2.182, 23.647], [6.689, 9.182, 22.12], [8.104, 0.22, 19.433], [5.575, 7.432, 21.83], [9.351, 3.932, 23.224], [8.057, 9.185, 23.596], [8.353, 7.154, 19.483], [2.848, 3.933, 21.636], [10.498, 5.683, 23.645], [1.62, 1.697, 16.31], [0.072, 8.889, 16.028], [6.251, 0.511, 15.925], [9.937, 6.959, 14.826], [8.345, 7.628, 15.935], [9.446, 7.364, 17.764], [9.315, 8.988, 19.695], [4.171, 6.635, 15.666], [1.781, 7.354, 15.152], [1.946, 0.35, 16.397], [6.355, 7.844, 12.904], [0.417, 7.766, 15.302], [8.035, 1.593, 15.69], [2.412, 10.176, 15.34], [7.572, 3.516, 14.307], [3.548, 5.395, 13.778], [10.047, 1.982, 16.922], [6.171, 8.788, 13.9], [8.409, 2.8, 15.134], [7.09, 9.093, 14.887]]}, "structure_after_r2SCAN": {"cell_angstrom": [10.5, 10.5, 29.0], "elements": "O O O O O O O O O Si O O Si Si O Si Si Si O O O O O O O Si O O O O O Si O O O O O O O O O O Si Si Si O Si O O O Si O O O Si Si O O Si Si Si O Si O Si Si O O Si O Si Si O Hf O O O O O O O Hf Hf O O O Hf Hf O Hf O O O Hf Hf O Hf O O O Hf O O O O O O Hf O O O O Hf O O Hf O Hf Hf O O O O Hf O Hf O O O O O Hf O Hf Hf O Hf Hf O Hf O Hf O O O O In O In O O O O B O B O O O In In B B O", "tags": "10010001001010111010110111011000110111100011001000000010111011111011000022212112122111212112221111111212121121222111112212211211122222122122212211111111111111111111", "positions_angstrom": [[2.904, 2.188, 10.421], [7.977, 2.748, 6.98], [0.426, 9.484, 7.562], [1.492, 1.658, 12.532], [2.584, 2.646, 5.852], [4.185, 0.449, 6.313], [9.515, 9.741, 5.375], [1.527, 5.457, 9.95], [2.039, 4.202, 7.878], [7.746, 1.691, 8.175], [9.714, 0.455, 12.003], [6.371, 1.012, 7.718], [2.275, 0.95, 9.566], [0.568, 9.525, 5.936], [6.986, 5.816, 15.176], [5.316, 5.067, 9.8], [0.85, 4.647, 11.196], [9.56, 9.828, 8.35], [5.342, 0.605, 10.207], [1.297, 8.131, 5.438], [8.524, 6.19, 10.235], [3.059, 10.058, 9.763], [8.597, 4.931, 5.738], [9.117, 8.128, 12.017], [7.546, 1.998, 9.759], [2.675, 2.605, 11.981], [0.085, 3.268, 6.35], [8.042, 5.653, 12.732], [5.688, 4.509, 13.18], [8.351, 9.051, 7.594], [9.152, 0.88, 8.18], [5.559, 10.349, 6.971], [4.042, 2.556, 12.802], [10.479, 5.779, 11.903], [2.138, 6.81, 7.614], [0.758, 0.877, 10.081], [9.602, 9.317, 9.859], [6.514, 2.044, 12.1], [2.204, 4.204, 12.069], [9.245, 4.48, 8.322], [2.243, 1.184, 8.004], [7.773, 6.522, 7.689], [9.024, 6.495, 11.775], [5.23, 7.452, 11.804], [9.147, 3.828, 6.814], [1.614, 5.299, 5.555], [5.406, 3.199, 12.209], [8.038, 7.598, 5.353], [1.598, 0.23, 5.602], [6.657, 4.666, 8.949], [1.607, 3.85, 6.36], [4.051, 5.562, 8.872], [10.165, 6.702, 6.718], [6.602, 9.758, 5.832], [6.75, 1.064, 10.831], [1.216, 6.734, 6.279], [0.027, 3.199, 11.081], [5.666, 6.216, 10.866], [4.641, 9.738, 9.696], [2.69, 1.112, 6.435], [7.211, 4.896, 13.879], [3.952, 7.138, 12.774], [9.01, 9.605, 11.332], [4.88, 8.585, 10.746], [0.261, 1.575, 11.461], [8.066, 5.465, 8.87], [5.016, 3.774, 10.738], [7.486, 10.17, 11.221], [8.619, 6.443, 6.316], [5.19, 9.317, 8.203], [2.451, 5.576, 8.626], [8.099, 9.102, 5.982], [5.672, 3.681, 21.566], [4.202, 7.181, 22.954], [2.907, 1.934, 23.328], [7.054, 7.225, 17.491], [5.349, 8.931, 23.379], [9.554, 5.141, 19.399], [6.893, 10.263, 17.638], [8.202, 3.682, 21.376], [7.314, 1.835, 19.676], [6.789, 5.431, 21.857], [1.538, 1.934, 21.854], [1.519, 1.944, 19.702], [9.761, 3.085, 15.193], [4.061, 9.171, 19.256], [1.539, 8.933, 21.851], [2.937, 7.299, 19.321], [10.6, 1.931, 23.38], [2.748, 0.31, 19.196], [2.673, 4.14, 14.981], [2.908, 8.936, 23.326], [2.906, 5.437, 23.327], [4.202, 0.181, 22.956], [7.961, 3.699, 19.151], [6.984, 5.498, 19.71], [0.751, 3.86, 19.174], [5.204, 9.45, 13.796], [1.558, 4.014, 17.38], [6.998, 4.078, 17.454], [3.779, 8.417, 14.879], [2.952, 7.183, 21.369], [9.744, 0.06, 17.776], [5.347, 5.43, 23.379], [1.588, 8.901, 19.652], [8.157, 5.434, 23.333], [9.648, 2.815, 18.392], [3.492, 2.588, 16.45], [0.422, 3.684, 21.567], [6.943, 8.874, 19.744], [0.423, 7.183, 21.566], [10.601, 8.933, 23.379], [9.453, 7.182, 22.959], [4.143, 4.412, 17.148], [1.923, 10.067, 17.4], [5.826, 5.564, 17.039], [1.823, 5.538, 19.74], [0.296, 8.718, 17.886], [4.201, 3.68, 22.957], [8.202, 0.183, 21.374], [1.894, 7.184, 17.6], [8.159, 1.935, 23.334], [8.204, 7.182, 21.375], [2.504, 5.565, 16.512], [4.619, 6.781, 18.319], [6.79, 1.933, 21.859], [3.777, 1.499, 18.079], [4.924, 1.796, 15.481], [4.855, 9.087, 16.363], [2.952, 0.183, 21.37], [5.674, 0.183, 21.567], [9.455, 0.181, 22.958], [0.424, 0.183, 21.563], [1.538, 5.434, 21.853], [5.649, 8.672, 18.172], [5.349, 1.932, 23.384], [6.79, 8.932, 21.856], [8.201, -0.012, 19.175], [5.676, 7.182, 21.566], [9.452, 3.682, 22.96], [8.158, 8.935, 23.332], [8.464, 6.908, 19.238], [2.95, 3.683, 21.372], [10.6, 5.433, 23.381], [1.737, 1.44, 16.006], [0.195, 8.623, 15.768], [6.343, 0.348, 15.698], [10.034, 6.74, 14.539], [8.492, 7.438, 15.736], [9.583, 7.1, 17.521], [9.416, 8.747, 19.43], [4.29, 6.436, 15.522], [1.906, 7.075, 14.894], [2.06, 0.097, 16.124], [6.503, 7.807, 12.753], [0.543, 7.506, 15.031], [8.131, 1.426, 15.444], [2.533, 9.898, 15.08], [7.67, 3.4, 14.14], [3.558, 5.366, 13.699], [10.172, 1.746, 16.657], [6.387, 8.754, 13.758], [8.518, 2.644, 14.928], [7.328, 8.981, 14.724]]}, "run_times": ["melt and quench of 2 cells with the learned potential PET-MAD, 64 runs (164 atoms): 2,041 to 6,182 s each on 4 vCPUs (AMD EPYC, Intel Xeon).", "r²SCAN relaxation, 128 runs (164 atoms): 115 to 1,090 s each on 16 vCPUs (AMD EPYC, Intel Xeon).", "HSE06 single point, 4 runs (164 atoms): 442 to 849 s each on 16 vCPUs (AMD EPYC, Intel Xeon)."]}